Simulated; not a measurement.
{"formula": "Cs4Ge(P2Se6)2", "space_group": "Pca2_1", "property": "the gap in a hybrid made for molecules, with unscreened exchange at long range", "method": {"name": "a long-range corrected hybrid, starting from the crystal as relaxed in r²SCAN+rVV10", "program": "dft", "settings": {"hybrid": "CAM-B3LYP"}, "run_in": "CAM-B3LYP", "as_run": ["The DFT code calculated the crystal as relaxed in r²SCAN+rVV10, with no atom moved, in CAM-B3LYP, which has 19% exact exchange at short range and 65% at long range, with parameters fitted to molecules."], "in_general": "CAM-B3LYP (Yanai et al., 2004) and LC-ωPBE (Vydrov and Scuseria, 2006) lack a crystal's screening. Spin–orbit coupling and zero-point motion are left out. Allowing for those, in our tests CAM-B3LYP's gaps were 1 to 3 eV too wide in semiconductors and main-group oxides, and LC-ωPBE's 4 to 5, reaching 5 and 7 with partly filled d shells. CAM-B3LYP was within about 1 eV in alkali halides and alkaline-earth fluorides. The DFT code gives the levels and the moments. Our own scripts find the band edges, taking levels between the k-mesh's points from a like hybrid of shorter range."}, "notes": ["The DFT code calculated the crystal as relaxed in r²SCAN+rVV10, with no atom moved, in CAM-B3LYP, which has 19% exact exchange at short range and 65% at long range, with parameters fitted to molecules."], "values": {"band_gap_by_CAM-B3LYP_in_eV": 4.7}, "structure": {"cell": {"a": 14.257, "b": 7.589, "c": 24.61}, "sites": [["Cs", "4a", 0.035, 0.2347, 0], ["Cs", "4a", 0.124, 0.27, 0.3919], ["Cs", "4a", 0.1737, 0.6828, 0.1259], ["Cs", "4a", 0.1797, 0.7176, 0.7652], ["Ge", "4a", 0.0774, 0.1681, 0.6917], ["P", "4a", 0.0466, 0.726, 0.3038], ["P", "4a", 0.1002, 0.2267, 0.8372], ["P", "4a", 0.1074, 0.3346, 0.5562], ["P", "4a", 0.2069, 0.1105, 0.5766], ["Se", "4a", 0.0169, 0.7556, 0.0162], ["Se", "4a", 0.0557, 0.945, 0.2386], ["Se", "4a", 0.0591, 0.4791, 0.2613], ["Se", "4a", 0.0697, 0.4389, 0.6422], ["Se", "4a", 0.1041, 0.9384, 0.6283], ["Se", "4a", 0.1053, 0.9788, 0.8778], ["Se", "4a", 0.1347, 0.458, 0.8826], ["Se", "4a", 0.1408, 0.7798, 0.3685], ["Se", "4a", 0.1821, 0.1958, 0.1292], ["Se", "4a", 0.1889, 0.5322, 0.5166], ["Se", "4a", 0.1941, 0.2216, 0.759], ["Se", "4a", 0.2391, 0.9835, 0.5023]], "relaxed_in": "r²SCAN+rVV10", "starting_structure": "a measured one from the Crystallography Open Database"}, "notes_on_the_results": {"notes": ["Band gap (CAM-B3LYP): 4.70 eV, direct, at Γ. r²SCAN+rVV10's own gap is 1.56 eV, and direct."]}, "run_times": {"this_calculation": ["CAM-B3LYP single point (84 atoms, 4 k-points): 3.0 h on 32 vCPUs (AMD EPYC).", "The DFT code, double-range-separated hybrid single point with band energies (84 atoms, 4 k-points, bands at 1 k-point): 56 min on 32 vCPUs (AMD EPYC).", "Together these used 125 vCPU-hours."]}}